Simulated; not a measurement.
{"formula": "NbMnPd4", "space_group": "C2/m", "property": "magnetic ground state among collinear orders", "method": {"name": "r²SCAN", "program": "dft", "known_error": "On metals of V to Ni other than oxides and halides in our tests, it told rightly whether a magnet has a net moment or is an antiferromagnet in 82 of 96, made strong magnets' net moments 14% too large on average, and gave moments to 13 of 22 that have no magnetic order. Its competing phases and elements may have used any of our builds. Put on one zero, their energies agreed within 0.13 meV per atom in nine of ten, but about one magnetic run in fifty ended in another state."}, "notes": ["The moments are spins alone, and a site's is that within a sphere whose radius is about 0.4 of its atom's shortest bond.", "Plain r²SCAN's moments in the antiferromagnetic metals that we tested were about right where the measured ones are large, but 1 to 2 μB too high where those are about 2 μB or less. Plain r²SCAN also gives moments, small or large, to many metals that have no magnetic order."], "caution": "Some of these results are doubtful; see the notes after them.", "structure": {"cell": {"a": 9.309, "b": 2.813, "c": 7.665, "beta": 114.37}, "sites": [["Nb", "2a", 0, 0, 0], ["Mn", "2c", 0, 0, 0.5], ["Pd", "4i", 0.3316, 0, 0.1702], ["Pd", "4i", 0.339, 0, 0.6644]], "relaxed_in": "r²SCAN", "starting_structure": "a calculated one from the Alexandria database"}, "values": {"magnetic_order": "antiferromagnetic", "kind_of_order_is_decided_in_this_method": true, "net_moment_μB_per_formula_unit": 0.0, "site_moments_μB": {"Mn": [4.11, -4.11]}, "list_of_orders": [{"order": "the ground state's order (spins opposed in all of the Mn–Mn pairs at 2.84 Å, half at 4.87 Å and half at 7.25 Å)", "energy_meV_per_magnetic_atom": -85}, {"order": "spins opposed in half of the Mn–Mn pairs at 2.84 Å, 3/4 at 4.87 Å and 3/4 at 7.25 Å", "energy_meV_per_magnetic_atom": -66}, {"order": "spins opposed in half of the Mn–Mn pairs at 2.84 Å, 1/4 at 4.87 Å and 1/4 at 7.25 Å", "energy_meV_per_magnetic_atom": -48}, {"order": "spins opposed in none of the Mn–Mn pairs at 2.84 Å, all at 4.87 Å and none at 7.25 Å", "energy_meV_per_magnetic_atom": -47}, {"order": "parallel spins", "energy_meV_per_magnetic_atom": 0}]}, "ground_state": {"method": "r²SCAN", "program": "dft", "energy_above_hull_meV_per_atom": 73}, "notes_on_the_results": {"notes": ["By their coarse meshes of k-points, the list's energies can be several meV off.", "Spins are opposed in all of the Mn–Mn pairs at 2.81 Å. The spins form alternating (1 1 −1) layers, 2.6 Å apart.", "This is the lowest state found from seven collinear starts. The list's distances and energies, per Mn, are from rougher runs with fewer k-points, on the structure relaxed from parallel spins. With the two compared states relaxed and with the full k-points, this state lies 89 meV per Mn below parallel spins. The list leaves out further states, from −46 up."]}}